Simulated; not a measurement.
{"formula": "Ca3Cu2Sb3", "space_group": "Cmcm", "property": "electric field gradients and quadrupole couplings", "method": {"name": "r²SCAN", "program": "dft", "known_error": "In our tests on 74 crystals, 83 quadrupole couplings of various elements lay typically 10% from the measured ones, and within 25% four times in five, though small ones can be far off."}, "notes": ["The gradients are for atoms at rest. Vzz is the tensor's principal value of largest size. A coupling is the size of eQVzz/h, for the isotope's tabulated quadrupole moment Q (Stone, IAEA, INDC(NDS)-0833, 2021). A site's number counts its element's sites in the structure's order.", "Spin–orbit coupling is left out, which can move the gradients at and beside Sb. In our tests it moved some heavy elements' by next to nothing, and Bi's in Bi₂Se₃ by over half."], "structure": {"cell": {"a": 4.426, "b": 11.565, "c": 15.286}, "sites": [["Ca", "4c", 0, 0.1556, 0.25], ["Ca", "8f", 0, 0.4237, 0.1035], ["Cu", "8f", 0, 0.2637, 0.6013], ["Sb", "4c", 0, 0.8602, 0.25], ["Sb", "8f", 0, 0.1354, 0.0488]], "relaxed_in": "r²SCAN", "starting_structure": "a calculated one from the Alexandria database"}, "values": {"sites": {"Ca1": {"Vzz_1e21_V_per_m2": -2.52, "asymmetry": 0.45, "isotope": "43Ca", "quadrupole_coupling_size_MHz": 2.49, "highest_NQR_line_MHz": 0.522}, "Ca2": {"Vzz_1e21_V_per_m2": 1.25, "asymmetry": 0.74, "isotope": "43Ca", "quadrupole_coupling_size_MHz": 1.23, "highest_NQR_line_MHz": 0.249}, "Cu": {"Vzz_1e21_V_per_m2": 1.57, "asymmetry": 0.15, "Vzz_axis": "at 83° to its shortest bond (to Sb)", "isotope": "63Cu", "quadrupole_coupling_size_MHz": 8.38, "highest_NQR_line_MHz": 4.2}, "Sb1": {"Vzz_1e21_V_per_m2": -14.1, "asymmetry": 0.09, "isotope": "121Sb", "quadrupole_coupling_size_MHz": 185, "highest_NQR_line_MHz": 55.5}, "Sb2": {"Vzz_1e21_V_per_m2": 10.7, "asymmetry": 0.75, "isotope": "121Sb", "quadrupole_coupling_size_MHz": 141, "highest_NQR_line_MHz": 38.8}}}, "ground_state": {"method": "r²SCAN", "program": "dft", "energy_above_hull_meV_per_atom": 91, "magnetic_order": "none"}, "notes_on_the_results": {"notes": ["Among the atoms of Cu, Vzz lies along 2 different directions.", "By Löwdin's projections, Cu's d orbitals hold 9.77 electrons, and dxy + dx²−y² − (dxz + dyz)/2 − dz² is −0.01, with z along the axis of Vzz. These counts move charge from anions to cations, so they compare only between sites with like neighbours, and to about 0.03 electron. A positive imbalance makes Vzz more positive, but uneven p orbitals, which aren't counted, often outweigh it.", "At Ca1, Ca2, Sb1 and Sb2, a coarser mesh of k-points may change the gradient by up to a quarter, or by 0.04 × 10²¹ V/m² where it is small."]}, "run_times": {"this_property": ["r²SCAN single point with electric field gradients, 2 runs (16 atoms): 17 s (288 k-points) and 37 s (480 k-points) on 16 vCPUs (Intel Xeon).", "r²SCAN single point (16 atoms, 288 k-points): 24 s on 16 vCPUs (Intel Xeon).", "Together these used 21 vCPU-minutes."]}}